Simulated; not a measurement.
{"fragment": "NiCp(NO)", "formula": "NiC5H5NO", "covered_by": "Ni*, 21 in the cell, or 22.4 a nm²", "abbreviations": {"Cp": "cyclopentadienyl, C5H5"}, "face": "NiAl(110)", "about": "Part of a network of reactions for the thermal atomic layer deposition of NiAl on itself. The slab was cut from the crystal at rev-vdW-DF2's lattice (a = 2.881 Å), and is 6.2 Å thick, with its lowest 50% of atoms held and Al and Ni outermost. In rev-vdW-DF2 it had the lowest surface energy of 8 endings of 5 low-index faces that aren't polar, each in its smallest cell, at chemical potentials midway between those of the film's equilibria with its two neighbouring solids. In rev-vdW-DF2's tests of this slab with Cl, CO and an adatom, a finer k-mesh than the energies' moved an energy of adsorption by up to 0.02 eV (1.2%), a wider cell (where the site was the same) by 0.01 eV (1.1%), and more held layers by 0.04 eV (2.9%), where the percentages are of those energies' mean size.", "method": "Plane-wave PAW DFT in our DFT code. rev-vdW-DF2 made the structures and vibrations, from starts that learned potentials proposed, and r²SCAN+rVV10, optB88-vdW and RPBE are single points on those structures. optB88-vdW is close kin to rev-vdW-DF2, so their agreement shows little. RPBE has no dispersion, so it binds large fragments too weakly, to the slab and to each other. A star marks what is adsorbed. Energies are electronic, with no zero-point energy unless they say so. PET-MAD ran with D3 dispersion. The slab is Al32Ni32, with its lowest 32 atoms held, in a cell of 0.94 nm² by 25 Å, with a dipole correction. Its k-mesh is 2×2 shifted for structures and 3×3 for energies, which are extrapolated from a Gaussian smearing of 0.2 eV. Each energy had a search for lower electronic states. rev-vdW-DF2's also tested for a magnet, and the other methods have spin only where it found one. In a bond or a structure the slab's atoms are marked (s) and the layer's (l), and z is from the slab's highest atom under the layer alone. Atoms count as bonded within 1.22 times the sum of their covalent radii plus 0.1 Å, and hollows of different stacking aren't told apart. Wavenumbers are with the slab held still, so by the reduced mass the stretch of a bond to one of its atoms is too low, by up to about half where that atom is much the lighter. The layer is held still too, so the stretch of a heavy atom's bond to one of its light atoms can be several times too low. The layer serves as the surface. Its atoms stay near their places in the lowest arrangement found in which all touch the slab, and none of the slab's moves by over about 1.8 Å. Each energy is taken against that layer alone. Whatever the equation names is added to the whole layer. Whether such a layer would form, or last at a process's temperature, isn't tested here.", "the_layer_alone_in_rev-vdW-DF2": {"copies_by_their_bonds": {"Ni to 1 Al and 1 Ni": 8, "Ni to 2 Al and 1 Ni": 6, "Ni to 1 Al": 4, "Ni to 2 Al and 2 Ni": 2, "Ni to 1 Ni": 1}, "contacts_of_bonding_length_between_copies": {"Ni–Ni": 63}}, "known_errors": ["Against 9 binding energies of H, O and small molecules on Ru, Rh and Ir, derived from measurements, the mean absolute error was 0.33 eV (29% of the mean size) in rev-vdW-DF2, 0.49 (43%) in r²SCAN+rVV10, 0.33 (29%) in optB88-vdW and 0.29 (25%) in RPBE. In rev-vdW-DF2, all of them were too strong. RPBE's error is mostly that of NH₃ and two alkanes, which it binds too weakly or not at all. In rev-vdW-DF2, 7 differences between them of over 0.2 eV (0.61 on average) were 25% off, and 100% had the right sign. So rev-vdW-DF2 missed our pass mark (0.2 eV and 25%, with differences under 50% off and 85% right in sign). Trends between faces are barely tested. No measured case had a halogen, a precursor or a large ligand, or was on Mo or a compound.", "In all 26 whole reactions that were checked against tabulated enthalpies (of metal halides, carbonyls and RuO₄), all four methods put the way from the gaseous precursor to the film too far uphill, by a mean 1.6 to 1.9 eV a molecule (47% to 57% of the mean size). Their spread doesn't show this error, and how it's shared among the steps is unknown.", "That check is of clean faces. Among spectators only two values were checked, water's binding among O on Ru and CO's barrier to burning among O on Rh (with 0.44 of a layer, against the measured 0.5), and the mean absolute error was 0.18 eV (20% of the mean size) in rev-vdW-DF2, 0.33 (37%) in r²SCAN+rVV10, 0.18 (21%) in optB88-vdW and 0.27 (30%) in RPBE. These are too few for a pass.", "A lower arrangement may exist. A fragment that is no step's reactant has seldom had such a start.", "Of 161 random states and tops on covered faces, a search twice as long from another seed found one lower by over 0.1 eV for 29 (18%), by 1.12 eV at most, and only a higher one for 25. It found one for 1 of the 2 that had none.", "In 14 random cases with no spin in the narrower cells, VASP's r²SCAN+rVV10 gave the saddles' heights over their two ends within 0.008 eV of this program's on average (1.0% of their mean size), and 0.04 eV at worst."], "search": "The learned potential PET-MAD relaxed 112 starts, and then 96 changes to the lowest. The starts brought the free molecule down onto the layer, and as that could bond its centre to the surface, 24 more were docked. Another learned potential relaxed the lowest again, with more starts. DFT relaxed 5 of the proposed structures.", "reaction": "NiCp(NO)(g) → NiCp(NO)*", "its_energy_eV": {"covered": {"rev-vdW-DF2": -3.51, "r²SCAN+rVV10": -3.54, "optB88-vdW": -3.74, "RPBE": -2.75, "range": "0.99 eV, 29% of their mean size (0.23 eV without RPBE)", "signs": "agree"}, "clean": {"rev-vdW-DF2": -2.1, "r²SCAN+rVV10": -2.5, "optB88-vdW": -2.23, "RPBE": -0.57}}, "rise_from_the_clean_face_eV": {"rev-vdW-DF2": -1.41, "r²SCAN+rVV10": -1.03, "optB88-vdW": -1.51, "RPBE": -2.18, "range": "1.15 eV, 75% of their mean size (0.48 eV without RPBE)", "signs": "agree"}, "in_rev-vdW-DF2": {"bonded": "Ni to 6 Ni; C to 1 Ni (×5); N to 1 Ni", "bonded_on_the_clean_face": "Ni to 1 Al and 2 Ni; N to 2 Al and 1 Ni; O to 1 Al", "bonds_to_the_slab_Å": {"Ni1–Ni(l)": [2.39, 2.49, 2.49, 2.5, 2.54, 2.71], "C2–Ni(l)": [2.33], "C4–Ni(l)": [1.99], "C6–Ni(l)": [1.98], "C8–Ni(l)": [2.03], "C10–Ni(l)": [2.26], "N12–Ni(l)": [1.75]}, "own_bonds_Å": {"Ni1–C2": 2.13, "C2–C4": 1.45, "C4–C6": 1.46, "C6–C8": 1.46, "Ni1–C10": 2.17, "C2–C10": 1.47, "C8–C10": 1.45, "Ni1–N12": 1.8, "N12–O13": 1.2}, "bader_charge_e": -0.45, "bader_charges_e": {"Ni1": 0.36, "C2": -0.15, "C4": -0.13, "C6": -0.13, "C8": -0.13, "C10": -0.14, "N12": -0.07, "O13": -0.41}, "work_function_eV": {"the_layer_alone": 5.3, "with_it": 4.42}, "moment_of_the_cell_μB": {"the_layer_alone": 1.29, "with_it": 4.24}, "wavenumbers_cm-1": "43 76 90 103 134 136 169 224 289 304 341 363 432 556 564 575 694 718 750 757 780 833 862 918 930 976 1010 1020 1214 1255 1262 1322 1332 1560 3021 3055 3072 3089 3103", "structure_Å": "Ni1 0.00 0.00 3.44; C2 -1.25 -0.29 5.14; H3 -0.68 -1.06 5.65; C4 -2.69 -0.33 4.97; H5 -3.32 -1.13 5.38; C6 -3.17 1.04 4.80; H7 -4.19 1.33 5.10; C8 -2.02 1.93 4.92; H9 -2.12 2.96 5.27; C10 -0.84 1.12 5.10; H11 0.07 1.49 5.58; N12 1.66 -0.12 4.11; O13 2.08 -0.17 5.23; Ni(l) 0.60 1.10 1.40; Ni(l) 2.36 -0.01 2.50; Ni(l) -0.49 -1.54 1.55; Ni(l) -1.09 2.23 3.15; Ni(l) -1.69 0.67 1.42; Ni(l) -2.24 -1.06 3.17; Ni(l) -3.43 1.32 2.86"}, "notes": ["NiCp(NO)* is bound differently on the clean face (Ni to 1 Al and 2 Ni; N to 2 Al and 1 Ni; O to 1 Al), so the two faces' values are of unlike states."], "doubts": ["Some of these results are doubtful; see the notes after them."], "notes_on_the_results": {"doubts": ["NiCp(NO)* moves distant atoms of the slab or the layer by up to 0.65 Å, so its energy may include a change of the face itself.", "NiCp(NO)* has a moment in r²SCAN+rVV10 that differs from rev-vdW-DF2's by over 2 μB, so that energy may include the slab's own magnetism.", "In rev-vdW-DF2 1 of 5 starts of NiCp(NO)* didn't stay as they were. The lowest of those moved an atom of the surface by 2.2 Å, 0.17 eV above the given state.", "The layer alone has a moment in r²SCAN+rVV10 and RPBE that differs from rev-vdW-DF2's by over 2 μB, so that energy may include the slab's own magnetism.", "The layer alone had the program's warning on its electronic state: unconfirmed state."]}, "run_times": ["a search for a fragment's layers with the learned potential PET-MAD (86 atoms): 1,406 s on 16 vCPUs (AMD EPYC).", "anneals by molecular dynamics, and relaxations with a learned potential, and not DFT (85 atoms): 86 s on one shared H100.", "relaxations with a learned potential, and not DFT, 2 runs (85 to 98 atoms): 1 to 31 s each on one shared H100.", "rev-vdW-DF2 relaxation of a slab in our DFT code, 10 runs (85 to 98 atoms): 142 to 617 s each on 16 vCPUs (AMD EPYC, Intel Xeon).", "rev-vdW-DF2 single point on a slab in our DFT code, with a search for lower electronic states, 5 runs (85 to 98 atoms): 182 to 1,316 s each on 16 vCPUs (AMD EPYC, Intel Xeon).", "a search for a fragment's poses with the learned potential PET-MAD (98 atoms): 1,317 s on 16 vCPUs (Intel Xeon).", "r²SCAN+rVV10 single point on a slab in our DFT code, with a search for lower electronic states, 2 runs (85 to 98 atoms): 513 to 1,963 s each on 16 vCPUs (AMD EPYC, Intel Xeon).", "optB88-vdW single point on a slab in our DFT code, with a search for lower electronic states, 2 runs (85 to 98 atoms): 252 to 643 s each on 16 vCPUs (AMD EPYC).", "RPBE single point on a slab in our DFT code, with a search for lower electronic states, 2 runs (85 to 98 atoms): 200 to 316 s each on 16 vCPUs (AMD EPYC).", "rev-vdW-DF2 force constants of an adsorbate by finite differences in our DFT code, 3 runs (98 atoms): 543 to 873 s each on 16 vCPUs (AMD EPYC)."]}